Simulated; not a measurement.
{"formula": "CsHoZnSe3", "space_group": "Cmcm", "property": "large polarons", "method": {"name": "r²SCAN+rVV10, by Fröhlich's model and Feynman's solution of it, from the band masses, the Born charges and the vibrations at Γ, with the response to a field in r²SCAN", "program": "our DFT code", "known_error": "In our tests on six simple semiconductors and halides, the electrons' coupling lay within 20% of the value that follows from measurements in five (listed by Devreese, arXiv:cond-mat/0004497) and was half of it in CuCl (whose measured phonon we took from memory), and holes, edges of d or f bands and compounds of Pb, Bi or Po weren't tested; none of those tests used our PAW files with 4f in the core."}, "notes": ["Spin–orbit coupling is left out. Where an edge is made of the levels of Se, other than s levels, it can change that carrier's mass severalfold, and the other values change with the mass.", "With 4f held in the core, the band edges are those of the other electrons, and the real crystal may have a 4f level between them.", "Masses are in electron masses, at the polar phonons' energy from each band edge, and α is the Fröhlich coupling. The model leaves out short-range forces, which can trap a carrier whatever its α.", "Here k is in the reciprocal vectors of the cell that is given.", "The remaining notes are on the crystal's structure and ground state.", "Ho is calculated as trivalent, with its 4f electrons held in the core, so their moment and levels are left out. Its PAW file is pslibrary's, regenerated with an added f projector that was set by agreement with VASP.", "The gap in r²SCAN+rVV10 is usually too narrow, but the 4f levels that are left out, above all Pr's and Tb's, can really lie inside a wide gap, and make the real one narrower still."], "structure": {"cell": {"a": 4.105, "b": 15.796, "c": 10.836}, "sites": [["Cs", "4c", 0, 0.2588, 0.25], ["Ho", "4a", 0, 0, 0], ["Zn", "4c", 0, 0.5407, 0.25], ["Se", "4c", 0, 0.946, 0.25], ["Se", "8f", 0, 0.3813, 0.5572]], "relaxed_in": "r²SCAN+rVV10", "starting_structure": "a measured one from the Crystallography Open Database"}, "values": {"electron_frohlich_coupling": 2.11, "electron_polaron_binding_meV": 46, "electron_polaron_mass_m_e": 0.93, "hole_frohlich_coupling": 2.25, "hole_polaron_binding_meV": 49, "hole_polaron_mass_m_e": 1.1, "mean_longitudinal_polar_phonon_meV": 21}, "ground_state": {"method": "r²SCAN+rVV10", "program": "our DFT code", "energy_above_hull_meV_per_atom": 0, "magnetic_order_without_4f_moments": "none"}, "notes_on_the_results": {"notes": ["ε∞ is 5.07 and ε₀ is 10.4, and 1/ε∞ − 1/ε₀, as a mean over directions, is 0.0996. The longitudinal polar modes that screen most lie between 12 and 30 meV.", "Electrons, at the zone-boundary point k = (0, 1, 0): the conductivity mass is 0.54, and α uses ⟨√m⟩² = 0.68. Summed over the polar modes, α is 2.11, and with a mean phonon of 21 meV the length √(ħ/2mω) is 16.3 Å. The polaron is bound by 45.9 meV, and its mass is 0.93. With the band's anisotropy, the coupling is taken to add to the polaron's mass as α = 2.68 would in a round band. By direction and band, the masses run from about 0.25 to 1.5 or more, so one mass stands for them only roughly. Another valley at Γ, 0.06 eV further from the gap, is left out.", "Holes, at Γ: the conductivity mass is 0.52, and α uses ⟨√m⟩² = 0.78. Summed over the polar modes, α is 2.25, and with a mean phonon of 21 meV the length √(ħ/2mω) is 15.3 Å. The polaron is bound by 48.8 meV, and its mass is 1.1. With the band's anisotropy, the coupling is taken to add to the polaron's mass as α = 3.39 would in a round band. By direction and band, the masses run from about 0.20 to 2.6 or more, so one mass stands for them only roughly."]}, "run_times": {"this_property": ["Our DFT code, r²SCAN+rVV10 finite-difference Γ-point phonons with their ground state (12 atoms, 81 k-points): 7.0 min on 16 vCPUs (AMD EPYC).", "Our DFT code, r²SCAN DFPT permittivity and Born charges with their ground state (12 atoms, 81 k-points, 768-point k-mesh for the field's response in a reduced basis): 4.8 min on 16 vCPUs (AMD EPYC).", "Our DFT code, r²SCAN+rVV10 single point with band energies, 2 runs (12 atoms, 48 k-points, bands at 56 k-points): 6 to 13 s each on 16 vCPUs (AMD EPYC).", "Our DFT code, r²SCAN+rVV10 single point with band energies, 2 runs (12 atoms, 48 k-points, bands at 4 k-points): 9 to 12 s each on 4 vCPUs (AMD EPYC).", "Together these used 3.3 vCPU-hours."]}}